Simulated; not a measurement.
{"formula": "Ca3SiO5", "space_group": "R3m", "property": "lattice thermal conductivity", "of": {"temperature_K": 600}, "method": {"name": "the phonons' Boltzmann equation with three-phonon, four-phonon and isotope scattering, and wave-like tunnelling between branches, on forces from r²SCAN", "program": "The DFT code, phono3py 4.13 and FourPhonon 1.3, with our own scripts for the force constants", "known_error": "In our test of r²SCAN near 300 K on 7 crystals with such strongly damped phonons, it was typically a factor of 1.4 from the measured value, and mostly too low."}, "notes": ["The crystal is taken as perfectly ordered, and any mixing of its elements on one kind of site, as in a solid solution, would usually lower the conductivity, and greatly if their masses differ widely.", "The conductivity is a mean over directions, for the perfect lattice as it is at 0 K, whether or not that survives to this temperature.", "The force constants were fitted to the forces in 52 randomly displaced supercells, with Born charges found by perturbation theory with r²SCAN.", "The strongest bonds set the cubic forces' share, which says little of a loosely held atom.", "The carriers' medians are weighted by the heat that each mode carries, and that of the free path needn't be the product of the other two. These medians follow whichever modes still carry the heat, so more scattering can raise them.", "Branches are counted from the lowest at each wavevector.", "The phonons' mesh has 225 wavevectors, and a listed mode's share of the heat is that of all its equivalent wavevectors together. The modes nearest Γ also stand for the longer waves that the mesh misses, so their shares, and those of the lowest frequencies, depend on the mesh. The four-phonon rates are sampled at random, so the lifetime and share of a mode that is scattered mostly that way can be far off.", "Tunnelling between branches is in the conductivity, and is left out of the shares of the heat and of the medians. Tunnelling isn't calculated again for any figure in grains, with one isotope or without four-phonon scattering.", "The grains' walls are taken to scatter every phonon.", "Wavevectors q are in the reciprocal axes of the conventional cell.", "The remaining notes are on the crystal's structure and ground state.", "The gap in r²SCAN is typically 20 to 30% too narrow, by our tests."], "caution": "Some of these results are doubtful; see the notes after them.", "structure": {"cell": {"a": 7.119, "c": 25.142}, "sites": [["Ca", "9b", 0.1504, 0.8496, 0], ["Ca", "9b", 0.1663, 0.8337, 0.7769], ["Ca", "9b", 0.1829, 0.8171, 0.5547], ["Si", "3a", 0, 0, 0.2239], ["Si", "3a", 0, 0, 0.4379], ["Si", "3a", 0, 0, 0.6587], ["O", "3a", 0, 0, 0.059], ["O", "3a", 0, 0, 0.1595], ["O", "3a", 0, 0, 0.3721], ["O", "3a", 0, 0, 0.5928], ["O", "3a", 0, 0, 0.8294], ["O", "3a", 0, 0, 0.945], ["O", "9b", 0.1239, 0.8761, 0.6816], ["O", "9b", 0.125, 0.875, 0.4599], ["O", "9b", 0.208, 0.792, 0.9109]], "relaxed_in": "r²SCAN", "starting_structure": "a calculated one from the Materials Project"}, "values": {"conductivity_W_per_m_K": 1.7, "conductivity_by_axis_W_per_m_K": {"a": 1.8, "b": 1.8, "c": 1.6}, "isotopically_pure_conductivity_W_per_m_K": 1.7, "conductivity_in_100_nm_grains_W_per_m_K": 1.7, "lattice_thermal_diffusivity_mm2_per_s": 0.62, "isochoric_heat_capacity_MJ_per_m3_K": 2.78, "heat_carriers": {"median_free_path_nm": 4.4, "median_speed_km_per_s": 3.7, "median_lifetime_ps": 1.1, "percent_of_heat_capacity_that_carries_half_the_heat": 0.92}, "frequency_below_which_heat_is_carried_cm-1": {"50%": 83, "90%": 167}, "percent_of_heat_by_frequency_cm-1": {"0 to 50": 26, "50 to 75": 15, "75 to 100": 24, "100 to 125": 15, "125 to 150": 7, "150 to 175": 5, "175 to 200": 2, "200 to 225": 1, "over 225": 5}, "percent_of_heat_by_branch": {"1": 21, "2": 23, "3": 9, "4": 11, "5": 5, "6": 8, "7 to 81": 22}, "modes_that_carry_the_most_heat": [{"branch": 1, "at": "q = (0, 1/5, 1/3)", "equivalent_wavevectors": 6, "frequency_cm-1": 46, "speed_km_per_s": 4.0, "lifetime_ps": 3.9, "percent_of_heat": 3.8}, {"branch": 2, "at": "q = (1/5, 0, 0)", "equivalent_wavevectors": 6, "frequency_cm-1": 45, "speed_km_per_s": 3.9, "lifetime_ps": 3.4, "percent_of_heat": 3.8}, {"branch": 2, "at": "q = (0, 1/5, 1/3)", "equivalent_wavevectors": 6, "frequency_cm-1": 47, "speed_km_per_s": 3.9, "lifetime_ps": 4.0, "percent_of_heat": 3.7}, {"branch": 3, "at": "q = (0, 0, 1/3)", "equivalent_wavevectors": 2, "frequency_cm-1": 34, "speed_km_per_s": 7.5, "lifetime_ps": 8.4, "percent_of_heat": 3.7}, {"branch": 4, "at": "q = (1/5, 0, 0)", "equivalent_wavevectors": 6, "frequency_cm-1": 83, "speed_km_per_s": 5.7, "lifetime_ps": 1.3, "percent_of_heat": 3.0}, {"branch": 1, "at": "q = (1/5, 0, 0)", "equivalent_wavevectors": 6, "frequency_cm-1": 43, "speed_km_per_s": 3.9, "lifetime_ps": 2.6, "percent_of_heat": 2.8}, {"branch": 2, "at": "q = (0, 1/5, 2/3)", "equivalent_wavevectors": 6, "frequency_cm-1": 59, "speed_km_per_s": 4.2, "lifetime_ps": 3.3, "percent_of_heat": 2.7}, {"branch": 1, "at": "q = (1/5, 0, 1/3)", "equivalent_wavevectors": 6, "frequency_cm-1": 47, "speed_km_per_s": 3.9, "lifetime_ps": 2.7, "percent_of_heat": 2.5}], "heat_capacity_weighted_anharmonic_linewidth_percent_of_frequency": 6.1, "cubic_forces_at_classical_thermal_displacements_percent_of_harmonic": 22, "four_phonon_percent_of_heat_carrying_phonons_scattering": 20, "tunnelling_percent_of_conductivity": 47}, "ground_state": {"method": "r²SCAN", "program": "dft", "energy_above_hull_meV_per_atom": 52, "magnetic_order": "none"}, "notes_on_the_results": {"notes": ["The conductivity would be 17% higher without four-phonon scattering, and unchanged in the relaxation-time approximation.", "Our own correction for the longest sound waves, which phono3py's mesh samples poorly, gives 5% of the conductivity.", "At 600 K its phonons are strongly damped. Heat then also shifts their frequencies, which is left out, and can change the value by a third or more.", "A separate calculation of its harmonic spectrum, by frozen waves, found no imaginary mode at its own wavevectors.", "The remaining notes are on the crystal's structure and ground state.", "Another structure of this formula, one from the Materials Project in space group P-1, lies 36 meV per atom below the crystal."]}, "run_times": {"this_property": ["Drawing of randomly displaced supercells: 3 s on 4 vCPUs (AMD EPYC).", "r²SCAN single point, 52 runs: from 8 s (81 atoms, 4 k-points) to 59 s (135 atoms, 2 k-points) on 16 vCPUs, summing to 18 min.", "r²SCAN single point, 4 runs (81 atoms, 2 k-points): 17 to 20 s each on 4 vCPUs (AMD EPYC), summing to 72 s.", "r²SCAN DFPT permittivity and Born charges with their ground state (27 atoms, 25 k-points, 36-point k-mesh for the field's response in a reduced basis): 95 s on 16 vCPUs (AMD EPYC).", "phono3py and FourPhonon, phonon Boltzmann transport with three-phonon scattering and randomly sampled four-phonon processes, after a fit of force constants to given forces (27 atoms, 225 three-phonon q-points): 7.7 min on 16 vCPUs (AMD EPYC).", "Together these used 7.3 vCPU-hours."]}}